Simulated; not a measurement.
{"formula": "AuTiF6", "space_group": "P-1", "property": "magnetic ordering temperature, exchange couplings and magnons", "method": {"name": "r²SCAN+U+rVV10 (U = 1.4 eV on Ti) fit to collinear orders' energies, with a classical Monte Carlo", "program": "The DFT code and UppASD 6.0.2", "known_error": "On oxides and fluorides with a U it was mostly too low, and came within a quarter of the measured ordering temperature for 7 of 9 in our first test but only 1 of 11 in a second, where it gave 0.1 to 2 times the measured one, and it was far too high for a ferromagnetic iodide."}, "notes": ["The couplings are from the energies of collinear orders, with the relaxed crystal held. 42 runs were made, in cells of up to 32 atoms. The k-meshes have 24 to 60 points.", "The magnons are from linear spin-wave theory without anisotropy.", "The Curie–Weiss temperature is much rougher than an ordering temperature, and can have the wrong sign where couplings compete.", "A coupling's neighbours are the number of such pairs that an atom of its first site has, on average.", "With the same couplings, quantum spins S would have mean-field and Curie–Weiss temperatures (S + 1)/S times as large as these classical ones.", "With a U the couplings and magnons may still be too strong. Classical spins order too low, which can hide that in the temperature.", "The values leave out spin–orbit coupling.", "The remaining notes are on the crystal's structure and ground state.", "With spin–orbit coupling a gap in r²SCAN+U+rVV10 is usually too narrow, so it needn't be nearer the real one than the gap without.", "r²SCAN+U+rVV10 can choose the wrong magnetic order, or give one to a crystal that really has none."], "caution": "The crystal's structure or ground state is in some doubt; see the notes after the results.", "values": {"neel_temperature_K": 16, "mean_field_temperature_K": 25, "curie_weiss_temperature_K": -23, "model_keeps_the_order": true, "magnon_bandwidth_meV": 13, "fastest_magnon_speed_km_per_s": 11, "slowest_magnon_speed_km_per_s": 1.6, "mean_spins_with_what_they_induce_μB": {"Au": 1.0}, "chief_couplings": [{"pair": "Au–Au", "distance_Å": 5.0, "neighbours": 2, "spins": "opposed", "J_meV": -0.57}, {"pair": "Au–Au", "distance_Å": 5.0, "neighbours": 2, "spins": "opposed", "J_meV": -0.03}, {"pair": "Au–Au", "distance_Å": 5.11, "neighbours": 2, "spins": "parallel", "J_meV": 0.02}, {"pair": "Au–Au", "distance_Å": 5.47, "neighbours": 2, "spins": "parallel", "J_meV": 0.07}, {"pair": "Au–Au", "distance_Å": 5.78, "neighbours": 2, "spins": "opposed", "J_meV": -0.02}, {"pair": "Au–Au", "distance_Å": 7.26, "neighbours": 2, "spins": "opposed", "J_meV": -0.72}, {"pair": "Au–Au", "distance_Å": 7.55, "neighbours": 2, "spins": "opposed", "J_meV": -1.73}, {"pair": "Au–Au", "distance_Å": 8.13, "neighbours": 2, "spins": "opposed", "J_meV": -0.02}]}, "structure": {"cell": {"a": 4.999, "b": 5.008, "c": 5.47, "alpha": 66.73, "beta": 87.76, "gamma": 61.4}, "sites": [["Au", "1a", 0, 0, 0], ["Ti", "1f", 0.5, 0, 0.5], ["F", "2i", 0.1393, 0.1459, 0.2626], ["F", "2i", 0.2425, 0.1888, 0.7228], ["F", "2i", 0.4847, 0.3965, 0.2959]], "relaxed_in": "r²SCAN+U+rVV10 (U = 1.4 eV on Ti)", "starting_structure": "a calculated one from the Alexandria database"}, "ground_state": {"method": "r²SCAN+U+rVV10", "program": "dft", "energy_above_hull_meV_per_atom": 49, "magnetic_order": "antiferromagnetic"}, "notes_on_the_results": {"notes": ["They are fitted to E = −Σ J e·e over pairs of unit vectors, so a positive J favours parallel spins. There are 16 couplings, out to 9.3 Å, which take in those of longer bonds. Of the couplings, 8 are too small to tell from none, and taken as none. The fit misses the energies by 0.02 meV per spin, where those energies span 6.2 meV per spin.", "All of one atom's couplings add up to: Au +6.36 meV. In such a sum each counts as positive where it favours this order. In the model, parallel spins lie 6.2 meV per spin above this order, with the structure held.", "In the model this order is stable against every small turn, so no spiral, canting or other order lies lower.", "The remaining notes are on the crystal's structure and ground state.", "The crystal has moments on Au, which has no U, and in our tests on such compounds the gap in r²SCAN+U+rVV10 was typically a third of HSE06's."]}, "run_times": {"this_property": ["r²SCAN+U+rVV10 single point, 42 runs (spin-polarised): from 7 s (16 atoms, 40 k-points) to 20 s (32 atoms, 30 k-points) on 16 vCPUs (AMD EPYC), summing to 9.2 min.", "UppASD, classical Heisenberg Monte Carlo temperature scan with the model's ground state and spin waves (2 spins and 16 couplings per cell, supercells of some thousands of spins): 28 s on 16 vCPUs (AMD EPYC).", "Together these used 2.6 vCPU-hours."]}}